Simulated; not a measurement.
{"material": "amorphous Y₁O₁.₀₉N₀.₂₇ on 4H-SiC", "family": "amorphous insulators on GaN and silicon carbide", "design": {"channel": "4H-SiC", "host": "Y", "guest": null, "share": 0.3, "nitrogen": 0.2}, "what": "one periodic stack of amorphous Y₁O₁.₀₉N₀.₂₇ and 4H-SiC(0001), with two interfaces", "formula": "Y39C120H24N13O51Si120", "method": "Quenched from the melt with the learned potential PET-MAD, and partly relaxed in r²SCAN with the channel's inner planes held. The barriers use this stack's line-up, HSE06 edges for the channel, and dielectric-dependent PBE0 edges for the vibrating glass. The channel is two mirrored halves, whose backs are capped with hydrogen and face each other across a gap.", "check_against_measurements": {"summary": "Barriers for holes were compared with 18 photoemission values from three groups, mostly of simple oxides on GaN. A change of insulator within one group's values was 0.63 eV off, against 1.03 eV for predicting no change, but among the metal oxides alone it was hardly better than predicting no change. Barriers for electrons failed the same check (1.6 eV off, no better than no change), and oxynitrides, the interface's own dipole and the other properties are unchecked.", "properties": {"barrier for holes": {"bar": "missed, with an error in a change of 0.63 eV, where 0.5 was allowed and predicting no change gives 1.03", "least_change_taken_as_resolved": "0.65 eV"}}, "failed": {"barrier for electrons": "an error in a change of 1.63 eV, against a bar of 0.50 and 1.60 for predicting no change"}}, "known_limit": "Against 12 measured cases on GaN and SiC, ten of this method's conduction edges were within about 0.8 eV, as often high as low. MgO's was about 3 eV too low, and that of an oxide of Al and Ti 1.5 eV too high. So a change in the barrier for electrons between insulators was no better than predicting none.", "caveats": ["By our own rule, a cell is partly crystallised if its cations' strongest Bragg peak is over half a perfect crystal's. Glassy ones have 0.15 to 0.4 of it, and some lie between.", "The hybrid's gaps of these glasses can miss those of real films by about 2 eV either way. Silica's is 9.9 eV against a measured 8.9 (Afanas'ev and Stesmans, 2000), and MgO's barriers on GaN are 2.3 eV for holes and 0.1 for electrons, against a measured 1.2 and 2.8 (Supardan and colleagues, 2019)."], "quench_ps": 13.8, "partly_crystallised": false, "strongest_bragg_peak_of_the_cations": 0.307, "barriers_ev": {"electrons": -0.55, "holes": 1.212}, "r2scan_gap_at_one_k_point_ev": 0.833, "largest_force_left_ev_angstrom": 0.751, "structure_from_learned_potential": {"lattice_angstrom": [[9.228, 5.328, 0.0], [-9.228, 5.328, 0.0], [0.0, 0.0, 47.452]], "sites_fractional": [["Si", 0.0048, 0.5129, 0.5799], ["Si", 0.1637, 0.8457, 0.577], ["Si", 0.9957, 0.0009, 0.5779], ["Si", 0.1755, 0.3305, 0.5778], ["Si", 0.3329, 0.6649, 0.5781], ["Si", 0.3417, 0.1705, 0.5762], ["Si", 0.5014, 0.5056, 0.5761], ["Si", 0.6652, 0.8347, 0.5786], ["Si", 0.4874, 0.9874, 0.5801], ["Si", 0.6711, 0.3423, 0.5775], ["Si", 0.8333, 0.6735, 0.5774], ["Si", 0.8348, 0.1683, 0.5786], ["C", 0.1698, 0.6756, 0.5653], ["C", 0.3345, 0.0026, 0.5634], ["C", 0.1683, 0.1634, 0.5643], ["C", 0.3327, 0.5, 0.5637], ["C", 0.4991, 0.8308, 0.5646], ["C", 0.5044, 0.3393, 0.5636], ["C", 0.667, 0.6713, 0.5638], ["C", 0.8309, 0.0021, 0.5648], ["C", 0.6642, 0.1665, 0.5671], ["C", 0.8367, 0.5058, 0.5645], ["C", 0.9966, 0.8374, 0.5634], ["C", 0.0044, 0.3376, 0.5668], ["Si", 0.1672, 0.6683, 0.5251], ["Si", 0.3337, 0.0, 0.5243], ["Si", 0.1666, 0.1656, 0.5245], ["Si", 0.3329, 0.5001, 0.5242], ["Si", 0.4998, 0.8329, 0.5249], ["Si", 0.501, 0.3344, 0.5241], ["Si", 0.6667, 0.6678, 0.5244], ["Si", 0.8326, 0.0002, 0.5247], ["Si", 0.6659, 0.1662, 0.5256], ["Si", 0.8342, 0.501, 0.5247], ["Si", 0.9994, 0.8341, 0.5242], ["Si", 0.0007, 0.3343, 0.5256], ["C", 0.1667, 0.5, 0.5113], ["C", 0.3333, 0.8333, 0.5113], ["C", 0.1667, 1.0, 0.5113], ["C", 0.3333, 0.3333, 0.5113], ["C", 0.5, 0.6667, 0.5113], ["C", 0.5, 0.1667, 0.5113], ["C", 0.6667, 0.5, 0.5113], ["C", 0.8333, 0.8333, 0.5113], ["C", 0.6667, 1.0, 0.5113], ["C", 0.8333, 0.3333, 0.5113], ["C", 0.0, 0.6667, 0.5113], ["C", 0.0, 0.1667, 0.5113], ["Si", 0.1667, 0.5, 0.4714], ["Si", 0.3333, 0.8333, 0.4714], ["Si", 0.1667, 1.0, 0.4714], ["Si", 0.3333, 0.3333, 0.4714], ["Si", 0.5, 0.6667, 0.4714], ["Si", 0.5, 0.1667, 0.4714], ["Si", 0.6667, 0.5, 0.4714], ["Si", 0.8333, 0.8333, 0.4714], ["Si", 0.6667, 1.0, 0.4714], ["Si", 0.8333, 0.3333, 0.4714], ["Si", 0.0, 0.6667, 0.4714], ["Si", 0.0, 0.1667, 0.4714], ["C", 0.1667, 0.6667, 0.4581], ["C", 0.3333, 0.0, 0.4581], ["C", 0.1667, 0.1667, 0.4581], ["C", 0.3333, 0.5, 0.4581], ["C", 0.5, 0.8333, 0.4581], ["C", 0.5, 0.3333, 0.4581], ["C", 0.6667, 0.6667, 0.4581], ["C", 0.8333, 0.0, 0.4581], ["C", 0.6667, 0.1667, 0.4581], ["C", 0.8333, 0.5, 0.4581], ["C", 0.0, 0.8333, 0.4581], ["C", 0.0, 0.3333, 0.4581], ["Si", 0.1667, 0.6667, 0.4183], ["Si", 0.3333, 0.0, 0.4183], ["Si", 0.1667, 0.1667, 0.4183], ["Si", 0.3333, 0.5, 0.4183], ["Si", 0.5, 0.8333, 0.4183], ["Si", 0.5, 0.3333, 0.4183], ["Si", 0.6667, 0.6667, 0.4183], ["Si", 0.8333, 0.0, 0.4183], ["Si", 0.6667, 0.1667, 0.4183], ["Si", 0.8333, 0.5, 0.4183], ["Si", 0.0, 0.8333, 0.4183], ["Si", 0.0, 0.3333, 0.4183], ["C", 1.0, 0.5, 0.4052], ["C", 0.1667, 0.8333, 0.4052], ["C", 0.0, 0.0, 0.4052], ["C", 0.1667, 0.3333, 0.4052], ["C", 0.3333, 0.6667, 0.4052], ["C", 0.3333, 0.1667, 0.4052], ["C", 0.5, 0.5, 0.4052], ["C", 0.6667, 0.8333, 0.4052], ["C", 0.5, 1.0, 0.4052], ["C", 0.6667, 0.3333, 0.4052], ["C", 0.8333, 0.6667, 0.4052], ["C", 0.8333, 0.1667, 0.4052], ["Si", 1.0, 0.5, 0.3653], ["Si", 0.1667, 0.8333, 0.3653], ["Si", 0.0, 0.0, 0.3653], ["Si", 0.1667, 0.3333, 0.3653], ["Si", 0.3333, 0.6667, 0.3653], ["Si", 0.3333, 0.1667, 0.3653], ["Si", 0.5, 0.5, 0.3653], ["Si", 0.6667, 0.8333, 0.3653], ["Si", 0.5, 1.0, 0.3653], ["Si", 0.6667, 0.3333, 0.3653], ["Si", 0.8333, 0.6667, 0.3653], ["Si", 0.8333, 0.1667, 0.3653], ["C", 0.1667, 0.6667, 0.352], ["C", 0.3333, 0.0, 0.352], ["C", 0.1667, 0.1667, 0.352], ["C", 0.3333, 0.5, 0.352], ["C", 0.5, 0.8333, 0.352], ["C", 0.5, 0.3333, 0.352], ["C", 0.6667, 0.6667, 0.352], ["C", 0.8333, 0.0, 0.352], ["C", 0.6667, 0.1667, 0.352], ["C", 0.8333, 0.5, 0.352], ["C", 0.0, 0.8333, 0.352], ["C", 0.0, 0.3333, 0.352], ["H", 0.1667, 0.6667, 0.3294], ["H", 0.3333, 0.0, 0.3294], ["H", 0.1667, 0.1667, 0.3294], ["H", 0.3333, 0.5, 0.3294], ["H", 0.5, 0.8333, 0.3294], ["H", 0.5, 0.3333, 0.3294], ["H", 0.6667, 0.6667, 0.3294], ["H", 0.8333, 0.0, 0.3294], ["H", 0.6667, 0.1667, 0.3294], ["H", 0.8333, 0.5, 0.3294], ["H", 0.0, 0.8333, 0.3294], ["H", 0.0, 0.3333, 0.3294], ["Si", 0.0008, 0.4975, 0.0001], ["Si", 0.1669, 0.833, 0.0009], ["Si", 0.0019, 0.0019, 0.0007], ["Si", 0.1675, 0.3339, 0.9992], ["Si", 0.3347, 0.6681, 0.0007], ["Si", 0.3288, 0.1618, 0.9988], ["Si", 0.5025, 0.5046, 0.0008], ["Si", 0.6663, 0.8322, 0.9981], ["Si", 0.5093, 0.011, 0.9973], ["Si", 0.6708, 0.3382, 0.0], ["Si", 0.8376, 0.6682, 0.9984], ["Si", 0.8357, 0.1684, 0.0005], ["C", 0.1662, 0.6659, 0.0136], ["C", 0.3362, 0.9994, 0.0129], ["C", 0.167, 0.1681, 0.0137], ["C", 0.3342, 0.5011, 0.0135], ["C", 0.5036, 0.838, 0.0122], ["C", 0.4996, 0.3337, 0.0126], ["C", 0.6709, 0.6697, 0.0129], ["C", 0.8322, 0.9987, 0.013], ["C", 0.6708, 0.1719, 0.0136], ["C", 0.8365, 0.5029, 0.0134], ["C", 0.0014, 0.8347, 0.0135], ["C", 0.0019, 0.3335, 0.0137], ["Si", 0.167, 0.6665, 0.0531], ["Si", 0.3342, 0.0, 0.0525], ["Si", 0.1668, 0.167, 0.0529], ["Si", 0.3332, 0.5003, 0.053], ["Si", 0.5003, 0.8341, 0.0523], ["Si", 0.4997, 0.333, 0.0525], ["Si", 0.6679, 0.6677, 0.0526], ["Si", 0.8326, 0.9994, 0.0527], ["Si", 0.667, 0.1673, 0.0529], ["Si", 0.8338, 0.5006, 0.0528], ["Si", 0.0001, 0.8334, 0.053], ["Si", 0.0002, 0.3332, 0.053], ["C", 0.1667, 0.5, 0.0662], ["C", 0.3333, 0.8333, 0.0662], ["C", 0.1667, 1.0, 0.0662], ["C", 0.3333, 0.3333, 0.0662], ["C", 0.5, 0.6667, 0.0662], ["C", 0.5, 0.1667, 0.0662], ["C", 0.6667, 0.5, 0.0662], ["C", 0.8333, 0.8333, 0.0662], ["C", 0.6667, 1.0, 0.0662], ["C", 0.8333, 0.3333, 0.0662], ["C", 0.0, 0.6667, 0.0662], ["C", 0.0, 0.1667, 0.0662], ["Si", 0.1667, 0.5, 0.1061], ["Si", 0.3333, 0.8333, 0.1061], ["Si", 0.1667, 1.0, 0.1061], ["Si", 0.3333, 0.3333, 0.1061], ["Si", 0.5, 0.6667, 0.1061], ["Si", 0.5, 0.1667, 0.1061], ["Si", 0.6667, 0.5, 0.1061], ["Si", 0.8333, 0.8333, 0.1061], ["Si", 0.6667, 1.0, 0.1061], ["Si", 0.8333, 0.3333, 0.1061], ["Si", 0.0, 0.6667, 0.1061], ["Si", 0.0, 0.1667, 0.1061], ["C", 0.1667, 0.6667, 0.1194], ["C", 0.3333, 0.0, 0.1194], ["C", 0.1667, 0.1667, 0.1194], ["C", 0.3333, 0.5, 0.1194], ["C", 0.5, 0.8333, 0.1194], ["C", 0.5, 0.3333, 0.1194], ["C", 0.6667, 0.6667, 0.1194], ["C", 0.8333, 0.0, 0.1194], ["C", 0.6667, 0.1667, 0.1194], ["C", 0.8333, 0.5, 0.1194], ["C", 0.0, 0.8333, 0.1194], ["C", 0.0, 0.3333, 0.1194], ["Si", 0.1667, 0.6667, 0.1592], ["Si", 0.3333, 0.0, 0.1592], ["Si", 0.1667, 0.1667, 0.1592], ["Si", 0.3333, 0.5, 0.1592], ["Si", 0.5, 0.8333, 0.1592], ["Si", 0.5, 0.3333, 0.1592], ["Si", 0.6667, 0.6667, 0.1592], ["Si", 0.8333, 0.0, 0.1592], ["Si", 0.6667, 0.1667, 0.1592], ["Si", 0.8333, 0.5, 0.1592], ["Si", 0.0, 0.8333, 0.1592], ["Si", 0.0, 0.3333, 0.1592], ["C", 1.0, 0.5, 0.1723], ["C", 0.1667, 0.8333, 0.1723], ["C", 0.0, 0.0, 0.1723], ["C", 0.1667, 0.3333, 0.1723], ["C", 0.3333, 0.6667, 0.1723], ["C", 0.3333, 0.1667, 0.1723], ["C", 0.5, 0.5, 0.1723], ["C", 0.6667, 0.8333, 0.1723], ["C", 0.5, 1.0, 0.1723], ["C", 0.6667, 0.3333, 0.1723], ["C", 0.8333, 0.6667, 0.1723], ["C", 0.8333, 0.1667, 0.1723], ["Si", 1.0, 0.5, 0.2122], ["Si", 0.1667, 0.8333, 0.2122], ["Si", 0.0, 0.0, 0.2122], ["Si", 0.1667, 0.3333, 0.2122], ["Si", 0.3333, 0.6667, 0.2122], ["Si", 0.3333, 0.1667, 0.2122], ["Si", 0.5, 0.5, 0.2122], ["Si", 0.6667, 0.8333, 0.2122], ["Si", 0.5, 1.0, 0.2122], ["Si", 0.6667, 0.3333, 0.2122], ["Si", 0.8333, 0.6667, 0.2122], ["Si", 0.8333, 0.1667, 0.2122], ["C", 0.1667, 0.6667, 0.2255], ["C", 0.3333, 0.0, 0.2255], ["C", 0.1667, 0.1667, 0.2255], ["C", 0.3333, 0.5, 0.2255], ["C", 0.5, 0.8333, 0.2255], ["C", 0.5, 0.3333, 0.2255], ["C", 0.6667, 0.6667, 0.2255], ["C", 0.8333, 0.0, 0.2255], ["C", 0.6667, 0.1667, 0.2255], ["C", 0.8333, 0.5, 0.2255], ["C", 0.0, 0.8333, 0.2255], ["C", 0.0, 0.3333, 0.2255], ["H", 0.1667, 0.6667, 0.2481], ["H", 0.3333, 0.0, 0.2481], ["H", 0.1667, 0.1667, 0.2481], ["H", 0.3333, 0.5, 0.2481], ["H", 0.5, 0.8333, 0.2481], ["H", 0.5, 0.3333, 0.2481], ["H", 0.6667, 0.6667, 0.2481], ["H", 0.8333, 0.0, 0.2481], ["H", 0.6667, 0.1667, 0.2481], ["H", 0.8333, 0.5, 0.2481], ["H", 0.0, 0.8333, 0.2481], ["H", 0.0, 0.3333, 0.2481], ["O", 0.9774, 0.8156, 0.8402], ["O", 0.8514, 0.669, 0.9645], ["O", 0.1971, 0.8321, 0.9125], ["Y", 0.787, 0.2545, 0.7014], ["Y", 0.4145, 0.1709, 0.6956], ["Y", 0.8651, 0.187, 0.8615], ["O", 0.6619, 0.8263, 0.9632], ["Y", 0.5065, 0.6658, 0.6421], ["O", 0.3429, 0.6994, 0.6718], ["O", 0.3846, 0.6089, 0.8577], ["O", 0.1781, 0.8051, 0.7813], ["N", 0.4608, 0.9595, 0.6153], ["O", 0.7003, 0.0673, 0.6699], ["Y", 0.5267, 0.6394, 0.9279], ["Y", 0.6485, 0.3441, 0.7573], ["O", 0.165, 0.7571, 0.7258], ["Y", 0.7013, 0.2086, 0.9348], ["O", 0.005, 0.4954, 0.9658], ["Y", 0.5433, 0.4233, 0.8781], ["O", 0.0997, 0.5992, 0.8419], ["O", 0.1571, 0.8184, 0.966], ["N", 0.573, 0.5079, 0.7483], ["O", 0.1135, 0.5478, 0.9092], ["O", 0.7421, 0.2949, 0.8427], ["Y", 0.2881, 0.4071, 0.8336], ["O", 0.0181, 0.0217, 0.674], ["Y", 0.4049, 0.5864, 0.7501], ["N", 0.832, 0.474, 0.7252], ["N", 0.0059, 0.3505, 0.6784], ["O", 0.0412, 0.693, 0.6699], ["O", 0.3109, 0.2689, 0.6704], ["O", 0.7879, 0.9477, 0.853], ["Y", 0.0989, 0.2391, 0.7027], ["O", 0.2893, 0.9811, 0.6688], ["O", 0.1547, 0.8762, 0.6108], ["Y", 0.4981, 0.3606, 0.6402], ["O", 0.4521, 0.7783, 0.9101], ["Y", 0.3613, 0.9638, 0.753], ["N", 0.7661, 0.8503, 0.7919], ["O", 0.1908, 0.3158, 0.612], ["O", 0.6159, 0.2767, 0.6687], ["Y", 0.0891, 0.8791, 0.6983], ["Y", 0.9748, 0.6724, 0.7548], ["Y", 0.6449, 0.6091, 0.795], ["Y", 0.8422, 0.7967, 0.8754], ["O", 0.5613, 0.1432, 0.7255], ["Y", 0.3586, 0.8319, 0.9442], ["O", 0.0541, 0.22, 0.8355], ["N", 0.884, 0.1939, 0.9076], ["O", 0.6942, 0.5872, 0.8432], ["Y", 0.0409, 0.36, 0.6324], ["O", 0.665, 0.8333, 0.6138], ["N", 0.311, 0.144, 0.9638], ["O", 0.6901, 0.6292, 0.9031], ["Y", 0.993, 0.6331, 0.9364], ["O", 0.6477, 0.5545, 0.6631], ["O", 0.5004, 0.5126, 0.6105], ["O", 0.5881, 0.2899, 0.907], ["N", 0.3687, 0.4111, 0.9096], ["Y", 0.9558, 0.98, 0.8191], ["O", 0.8324, 0.6867, 0.6112], ["Y", 0.635, 0.1465, 0.6334], ["O", 0.9836, 0.0055, 0.6125], ["Y", 0.874, 0.5406, 0.8327], ["Y", 0.251, 0.7811, 0.6367], ["O", 0.9635, 0.9411, 0.9093], ["N", 0.4065, 0.5923, 0.7993], ["Y", 0.8423, 0.0028, 0.9379], ["Y", 0.7089, 0.5935, 0.7082], ["O", 0.6762, 0.3566, 0.6127], ["Y", 0.1526, 0.9888, 0.9353], ["N", 0.527, 0.0269, 0.9617], ["Y", 0.7662, 0.9169, 0.7461], ["Y", 0.821, 0.969, 0.6484], ["Y", 0.5062, 0.1451, 0.8284], ["Y", 0.1349, 0.5754, 0.6982], ["O", 0.5044, 0.5162, 0.9668], ["O", 0.8397, 0.1676, 0.9663], ["O", 0.2491, 0.0546, 0.7273], ["Y", 0.1766, 0.0684, 0.6377], ["O", 0.4935, 0.1473, 0.784], ["O", 0.8875, 0.7914, 0.7286], ["O", 0.8861, 0.1317, 0.726], ["O", 0.4135, 0.2943, 0.8403], ["O", 0.6759, 0.348, 0.9656], ["Y", 0.5231, 0.8825, 0.6942], ["Y", 0.4742, 0.3283, 0.9428], ["O", 0.3637, 0.1828, 0.6106], ["O", 0.8095, 0.5275, 0.7889], ["Y", 0.1312, 0.3658, 0.9229], ["O", 0.6554, 0.8001, 0.6772], ["N", 0.0148, 0.5331, 0.6157], ["Y", 0.8562, 0.5627, 0.6416], ["N", 0.432, 0.9004, 0.836], ["O", 0.9989, 0.9994, 0.9663], ["O", 0.169, 0.3388, 0.9655], ["Y", 0.2613, 0.7157, 0.8105], ["O", 0.8386, 0.1662, 0.6146], ["Y", 0.2654, 0.7086, 0.8794], ["O", 0.3316, 0.6502, 0.6127], ["O", 0.2157, 0.454, 0.7243], ["N", 0.5232, 0.8277, 0.7388], ["Y", 0.5629, 0.7947, 0.8341]]}, "structure_after_r2scan": {"lattice_angstrom": [[9.228, 5.328, 0.0], [-9.228, 5.328, 0.0], [0.0, 0.0, 47.452]], "sites_fractional": [["Si", 0.0028, 0.5087, 0.58], ["Si", 0.1616, 0.8409, 0.5771], ["Si", 0.9953, 0.0006, 0.5776], ["Si", 0.1739, 0.3308, 0.5778], ["Si", 0.3323, 0.6635, 0.5776], ["Si", 0.3376, 0.1681, 0.5764], ["Si", 0.5002, 0.5025, 0.5762], ["Si", 0.6643, 0.8329, 0.5779], ["Si", 0.4855, 0.9859, 0.5803], ["Si", 0.668, 0.3388, 0.578], ["Si", 0.8319, 0.6721, 0.5773], ["Si", 0.8319, 0.1656, 0.5786], ["C", 0.168, 0.6724, 0.5654], ["C", 0.3319, 0.0004, 0.5638], ["C", 0.1669, 0.1637, 0.5642], ["C", 0.3324, 0.499, 0.5636], ["C", 0.498, 0.8302, 0.5645], ["C", 0.5022, 0.3362, 0.5639], ["C", 0.6656, 0.6688, 0.5638], ["C", 0.8302, 0.001, 0.5646], ["C", 0.6624, 0.1648, 0.5672], ["C", 0.8344, 0.5033, 0.565], ["C", 0.9961, 0.8361, 0.5635], ["C", 0.0019, 0.335, 0.5668], ["Si", 0.1669, 0.6679, 0.5251], ["Si", 0.3332, 0.9997, 0.5245], ["Si", 0.1665, 0.1656, 0.5245], ["Si", 0.3331, 0.4999, 0.5243], ["Si", 0.4995, 0.8328, 0.5248], ["Si", 0.5007, 0.3339, 0.5243], ["Si", 0.6664, 0.6672, 0.5244], ["Si", 0.8326, 0.0, 0.5247], ["Si", 0.6653, 0.1657, 0.5257], ["Si", 0.8337, 0.5005, 0.525], ["Si", 0.9994, 0.834, 0.5243], ["Si", 0.0003, 0.3337, 0.5256], ["C", 0.1667, 0.5, 0.5113], ["C", 0.3333, 0.8333, 0.5113], ["C", 0.1667, 1.0, 0.5113], ["C", 0.3333, 0.3333, 0.5113], ["C", 0.5, 0.6667, 0.5113], ["C", 0.5, 0.1667, 0.5113], ["C", 0.6667, 0.5, 0.5113], ["C", 0.8333, 0.8333, 0.5113], ["C", 0.6667, 1.0, 0.5113], ["C", 0.8333, 0.3333, 0.5113], ["C", 0.0, 0.6667, 0.5113], ["C", 0.0, 0.1667, 0.5113], ["Si", 0.1667, 0.5, 0.4714], ["Si", 0.3333, 0.8333, 0.4714], ["Si", 0.1667, 1.0, 0.4714], ["Si", 0.3333, 0.3333, 0.4714], ["Si", 0.5, 0.6667, 0.4714], ["Si", 0.5, 0.1667, 0.4714], ["Si", 0.6667, 0.5, 0.4714], ["Si", 0.8333, 0.8333, 0.4714], ["Si", 0.6667, 1.0, 0.4714], ["Si", 0.8333, 0.3333, 0.4714], ["Si", 0.0, 0.6667, 0.4714], ["Si", 0.0, 0.1667, 0.4714], ["C", 0.1667, 0.6667, 0.4581], ["C", 0.3333, 0.0, 0.4581], ["C", 0.1667, 0.1667, 0.4581], ["C", 0.3333, 0.5, 0.4581], ["C", 0.5, 0.8333, 0.4581], ["C", 0.5, 0.3333, 0.4581], ["C", 0.6667, 0.6667, 0.4581], ["C", 0.8333, 0.0, 0.4581], ["C", 0.6667, 0.1667, 0.4581], ["C", 0.8333, 0.5, 0.4581], ["C", 0.0, 0.8333, 0.4581], ["C", 0.0, 0.3333, 0.4581], ["Si", 0.1667, 0.6667, 0.4183], ["Si", 0.3333, 0.0, 0.4183], ["Si", 0.1667, 0.1667, 0.4183], ["Si", 0.3333, 0.5, 0.4183], ["Si", 0.5, 0.8333, 0.4183], ["Si", 0.5, 0.3333, 0.4183], ["Si", 0.6667, 0.6667, 0.4183], ["Si", 0.8333, 0.0, 0.4183], ["Si", 0.6667, 0.1667, 0.4183], ["Si", 0.8333, 0.5, 0.4183], ["Si", 0.0, 0.8333, 0.4183], ["Si", 0.0, 0.3333, 0.4183], ["C", 1.0, 0.5, 0.4052], ["C", 0.1667, 0.8333, 0.4052], ["C", 0.0, 0.0, 0.4052], ["C", 0.1667, 0.3333, 0.4052], ["C", 0.3333, 0.6667, 0.4052], ["C", 0.3333, 0.1667, 0.4052], ["C", 0.5, 0.5, 0.4052], ["C", 0.6667, 0.8333, 0.4052], ["C", 0.5, 1.0, 0.4052], ["C", 0.6667, 0.3333, 0.4052], ["C", 0.8333, 0.6667, 0.4052], ["C", 0.8333, 0.1667, 0.4052], ["Si", 1.0, 0.5, 0.3653], ["Si", 0.1667, 0.8333, 0.3653], ["Si", 0.0, 0.0, 0.3653], ["Si", 0.1667, 0.3333, 0.3653], ["Si", 0.3333, 0.6667, 0.3653], ["Si", 0.3333, 0.1667, 0.3653], ["Si", 0.5, 0.5, 0.3653], ["Si", 0.6667, 0.8333, 0.3653], ["Si", 0.5, 1.0, 0.3653], ["Si", 0.6667, 0.3333, 0.3653], ["Si", 0.8333, 0.6667, 0.3653], ["Si", 0.8333, 0.1667, 0.3653], ["C", 0.1667, 0.6667, 0.352], ["C", 0.3333, 0.0, 0.352], ["C", 0.1667, 0.1667, 0.352], ["C", 0.3333, 0.5, 0.352], ["C", 0.5, 0.8333, 0.352], ["C", 0.5, 0.3333, 0.352], ["C", 0.6667, 0.6667, 0.352], ["C", 0.8333, 0.0, 0.352], ["C", 0.6667, 0.1667, 0.352], ["C", 0.8333, 0.5, 0.352], ["C", 0.0, 0.8333, 0.352], ["C", 0.0, 0.3333, 0.352], ["H", 0.1667, 0.6667, 0.3294], ["H", 0.3333, 0.0, 0.3294], ["H", 0.1667, 0.1667, 0.3294], ["H", 0.3333, 0.5, 0.3294], ["H", 0.5, 0.8333, 0.3294], ["H", 0.5, 0.3333, 0.3294], ["H", 0.6667, 0.6667, 0.3294], ["H", 0.8333, 0.0, 0.3294], ["H", 0.6667, 0.1667, 0.3294], ["H", 0.8333, 0.5, 0.3294], ["H", 0.0, 0.8333, 0.3294], ["H", 0.0, 0.3333, 0.3294], ["Si", 0.9998, 0.4948, 0.9987], ["Si", 0.1655, 0.8315, 0.0007], ["Si", 0.0037, 0.0019, 0.9991], ["Si", 0.17, 0.3364, 0.9989], ["Si", 0.3352, 0.6658, 0.0084], ["Si", 0.3274, 0.153, 0.9978], ["Si", 0.5031, 0.5007, 0.0001], ["Si", 0.6635, 0.825, 0.9988], ["Si", 0.5113, 0.0074, 0.9974], ["Si", 0.6737, 0.335, 0.9996], ["Si", 0.8337, 0.6655, 0.9993], ["Si", 0.8395, 0.1679, 0.9991], ["C", 0.1654, 0.6632, 0.0131], ["C", 0.3366, 0.9947, 0.0128], ["C", 0.1689, 0.168, 0.0124], ["C", 0.3363, 0.4995, 0.014], ["C", 0.5025, 0.8348, 0.0125], ["C", 0.4996, 0.3291, 0.0114], ["C", 0.6678, 0.6647, 0.0135], ["C", 0.8326, 0.9967, 0.0117], ["C", 0.6732, 0.1689, 0.013], ["C", 0.8375, 0.501, 0.013], ["C", 0.0013, 0.8343, 0.013], ["C", 0.0031, 0.3329, 0.0131], ["Si", 0.1656, 0.6659, 0.0539], ["Si", 0.3343, 0.9997, 0.0525], ["Si", 0.1666, 0.1666, 0.0523], ["Si", 0.3336, 0.499, 0.0541], ["Si", 0.5007, 0.8344, 0.0536], ["Si", 0.5, 0.3321, 0.0521], ["Si", 0.6675, 0.6663, 0.0529], ["Si", 0.8333, 0.9991, 0.0522], ["Si", 0.6677, 0.1673, 0.0526], ["Si", 0.8338, 0.4995, 0.0527], ["Si", 0.0001, 0.8342, 0.0527], ["Si", 0.9995, 0.3326, 0.0527], ["C", 0.1667, 0.5, 0.0662], ["C", 0.3333, 0.8333, 0.0662], ["C", 0.1667, 1.0, 0.0662], ["C", 0.3333, 0.3333, 0.0662], ["C", 0.5, 0.6667, 0.0662], ["C", 0.5, 0.1667, 0.0662], ["C", 0.6667, 0.5, 0.0662], ["C", 0.8333, 0.8333, 0.0662], ["C", 0.6667, 1.0, 0.0662], ["C", 0.8333, 0.3333, 0.0662], ["C", 0.0, 0.6667, 0.0662], ["C", 0.0, 0.1667, 0.0662], ["Si", 0.1667, 0.5, 0.1061], ["Si", 0.3333, 0.8333, 0.1061], ["Si", 0.1667, 1.0, 0.1061], ["Si", 0.3333, 0.3333, 0.1061], ["Si", 0.5, 0.6667, 0.1061], ["Si", 0.5, 0.1667, 0.1061], ["Si", 0.6667, 0.5, 0.1061], ["Si", 0.8333, 0.8333, 0.1061], ["Si", 0.6667, 1.0, 0.1061], ["Si", 0.8333, 0.3333, 0.1061], ["Si", 0.0, 0.6667, 0.1061], ["Si", 0.0, 0.1667, 0.1061], ["C", 0.1667, 0.6667, 0.1194], ["C", 0.3333, 0.0, 0.1194], ["C", 0.1667, 0.1667, 0.1194], ["C", 0.3333, 0.5, 0.1194], ["C", 0.5, 0.8333, 0.1194], ["C", 0.5, 0.3333, 0.1194], ["C", 0.6667, 0.6667, 0.1194], ["C", 0.8333, 0.0, 0.1194], ["C", 0.6667, 0.1667, 0.1194], ["C", 0.8333, 0.5, 0.1194], ["C", 0.0, 0.8333, 0.1194], ["C", 0.0, 0.3333, 0.1194], ["Si", 0.1667, 0.6667, 0.1592], ["Si", 0.3333, 0.0, 0.1592], ["Si", 0.1667, 0.1667, 0.1592], ["Si", 0.3333, 0.5, 0.1592], ["Si", 0.5, 0.8333, 0.1592], ["Si", 0.5, 0.3333, 0.1592], ["Si", 0.6667, 0.6667, 0.1592], ["Si", 0.8333, 0.0, 0.1592], ["Si", 0.6667, 0.1667, 0.1592], ["Si", 0.8333, 0.5, 0.1592], ["Si", 0.0, 0.8333, 0.1592], ["Si", 0.0, 0.3333, 0.1592], ["C", 1.0, 0.5, 0.1723], ["C", 0.1667, 0.8333, 0.1723], ["C", 0.0, 0.0, 0.1723], ["C", 0.1667, 0.3333, 0.1723], ["C", 0.3333, 0.6667, 0.1723], ["C", 0.3333, 0.1667, 0.1723], ["C", 0.5, 0.5, 0.1723], ["C", 0.6667, 0.8333, 0.1723], ["C", 0.5, 1.0, 0.1723], ["C", 0.6667, 0.3333, 0.1723], ["C", 0.8333, 0.6667, 0.1723], ["C", 0.8333, 0.1667, 0.1723], ["Si", 1.0, 0.5, 0.2122], ["Si", 0.1667, 0.8333, 0.2122], ["Si", 0.0, 0.0, 0.2122], ["Si", 0.1667, 0.3333, 0.2122], ["Si", 0.3333, 0.6667, 0.2122], ["Si", 0.3333, 0.1667, 0.2122], ["Si", 0.5, 0.5, 0.2122], ["Si", 0.6667, 0.8333, 0.2122], ["Si", 0.5, 1.0, 0.2122], ["Si", 0.6667, 0.3333, 0.2122], ["Si", 0.8333, 0.6667, 0.2122], ["Si", 0.8333, 0.1667, 0.2122], ["C", 0.1667, 0.6667, 0.2255], ["C", 0.3333, 0.0, 0.2255], ["C", 0.1667, 0.1667, 0.2255], ["C", 0.3333, 0.5, 0.2255], ["C", 0.5, 0.8333, 0.2255], ["C", 0.5, 0.3333, 0.2255], ["C", 0.6667, 0.6667, 0.2255], ["C", 0.8333, 0.0, 0.2255], ["C", 0.6667, 0.1667, 0.2255], ["C", 0.8333, 0.5, 0.2255], ["C", 0.0, 0.8333, 0.2255], ["C", 0.0, 0.3333, 0.2255], ["H", 0.1667, 0.6667, 0.2481], ["H", 0.3333, 0.0, 0.2481], ["H", 0.1667, 0.1667, 0.2481], ["H", 0.3333, 0.5, 0.2481], ["H", 0.5, 0.8333, 0.2481], ["H", 0.5, 0.3333, 0.2481], ["H", 0.6667, 0.6667, 0.2481], ["H", 0.8333, 0.0, 0.2481], ["H", 0.6667, 0.1667, 0.2481], ["H", 0.8333, 0.5, 0.2481], ["H", 0.0, 0.8333, 0.2481], ["H", 0.0, 0.3333, 0.2481], ["O", 0.953, 0.7318, 0.8473], ["O", 0.8331, 0.6645, 0.9655], ["O", 0.191, 0.8499, 0.909], ["Y", 0.789, 0.2265, 0.7037], ["Y", 0.399, 0.139, 0.6962], ["Y", 0.8352, 0.113, 0.8602], ["O", 0.645, 0.8091, 0.9647], ["Y", 0.5064, 0.6628, 0.6407], ["O", 0.3347, 0.686, 0.6739], ["O", 0.3401, 0.5275, 0.8645], ["O", 0.1415, 0.7909, 0.7865], ["N", 0.4573, 0.9573, 0.6157], ["O", 0.688, 0.0553, 0.6713], ["Y", 0.4294, 0.5577, 0.9258], ["Y", 0.6341, 0.2944, 0.7611], ["O", 0.1452, 0.7351, 0.7299], ["Y", 0.694, 0.1869, 0.9339], ["O", 0.0065, 0.4984, 0.964], ["Y", 0.4874, 0.3639, 0.8788], ["O", 0.0753, 0.5305, 0.8388], ["O", 0.1521, 0.8078, 0.9661], ["N", 0.5555, 0.4496, 0.752], ["O", 0.021, 0.5154, 0.9059], ["O", 0.7087, 0.2177, 0.8426], ["Y", 0.2444, 0.351, 0.8339], ["O", 0.0076, 0.9974, 0.6738], ["Y", 0.4, 0.542, 0.7524], ["N", 0.8151, 0.431, 0.7293], ["N", 0.0019, 0.3295, 0.68], ["O", 0.0277, 0.6627, 0.672], ["O", 0.3001, 0.2452, 0.6718], ["O", 0.7543, 0.8723, 0.8523], ["Y", 0.0984, 0.2142, 0.703], ["O", 0.2709, 0.9541, 0.6699], ["O", 0.1504, 0.8622, 0.6114], ["Y", 0.4877, 0.3507, 0.6413], ["O", 0.3578, 0.707, 0.9144], ["Y", 0.3092, 0.9446, 0.7549], ["N", 0.8126, 0.7851, 0.7868], ["O", 0.1894, 0.321, 0.612], ["O", 0.5997, 0.2649, 0.6718], ["Y", 0.0662, 0.8478, 0.698], ["Y", 0.9397, 0.6444, 0.7585], ["Y", 0.6338, 0.5642, 0.7976], ["Y", 0.7985, 0.7257, 0.8776], ["O", 0.5217, 0.0819, 0.7273], ["Y", 0.344, 0.8627, 0.9409], ["O", 0.0228, 0.1454, 0.8345], ["N", 0.8567, 0.1397, 0.907], ["O", 0.6618, 0.5257, 0.8451], ["Y", 0.0346, 0.3503, 0.6332], ["O", 0.6643, 0.8317, 0.6129], ["N", 0.3119, 0.1196, 0.9626], ["O", 0.6083, 0.5803, 0.9018], ["Y", 0.9797, 0.6571, 0.9367], ["O", 0.6438, 0.5416, 0.6641], ["O", 0.5012, 0.5062, 0.6107], ["O", 0.567, 0.2535, 0.9068], ["N", 0.3126, 0.3169, 0.9126], ["Y", 0.9566, 0.9034, 0.8208], ["O", 0.8313, 0.6856, 0.6113], ["Y", 0.6284, 0.1393, 0.6351], ["O", 0.9857, 0.0068, 0.6123], ["Y", 0.8432, 0.4714, 0.8366], ["Y", 0.2483, 0.7693, 0.6376], ["O", 0.9242, 0.8502, 0.9142], ["N", 0.3906, 0.5613, 0.8038], ["Y", 0.8195, 0.9529, 0.9386], ["Y", 0.6883, 0.5308, 0.7093], ["O", 0.6694, 0.3489, 0.6136], ["Y", 0.1586, 0.0325, 0.9284], ["N", 0.5382, 0.0162, 0.9618], ["Y", 0.7777, 0.8753, 0.7451], ["Y", 0.8163, 0.9652, 0.6476], ["Y", 0.4699, 0.0866, 0.8316], ["Y", 0.1296, 0.5547, 0.7007], ["O", 0.494, 0.503, 0.966], ["O", 0.8582, 0.176, 0.9642], ["O", 0.2158, 0.0384, 0.7275], ["Y", 0.1695, 0.0477, 0.638], ["O", 0.462, 0.0993, 0.7875], ["O", 0.864, 0.741, 0.7251], ["O", 0.8791, 0.097, 0.7253], ["O", 0.3695, 0.234, 0.841], ["O", 0.684, 0.3374, 0.965], ["Y", 0.5234, 0.8585, 0.6975], ["Y", 0.4814, 0.3135, 0.9446], ["O", 0.3531, 0.1771, 0.611], ["O", 0.7856, 0.4705, 0.793], ["Y", 0.0455, 0.3431, 0.9307], ["O", 0.6519, 0.7963, 0.6733], ["N", 0.0114, 0.5241, 0.616], ["Y", 0.8495, 0.5552, 0.6404], ["N", 0.3802, 0.8316, 0.8412], ["O", 0.0064, 0.0079, 0.9643], ["O", 0.1836, 0.3641, 0.9653], ["Y", 0.2305, 0.678, 0.8097], ["O", 0.8318, 0.1615, 0.6148], ["Y", 0.2031, 0.6745, 0.8795], ["O", 0.3322, 0.6499, 0.6124], ["O", 0.2117, 0.4298, 0.7258], ["N", 0.5447, 0.7626, 0.737], ["Y", 0.5033, 0.7127, 0.8428]]}, "definitions": "The barrier for holes is the channel's valence edge less the insulator's, and that for electrons is the insulator's conduction edge less the channel's. By our own rule, the glass's valence edge passes over one filled level for every 20 anions, which in oxides usually puts it 0.2 to 0.7 eV under the highest, and with nitrogen can put it further. Its conduction edge passes over up to as many empty levels that are spread over fewer than ten atoms.", "run_times": ["r²SCAN and HSE06 on the channel's crystal (8 atoms): 8 s on 16 vCPUs (Intel Xeon).", "melt, quench and vibrations of the glass with PET-MAD, 6 runs (97 atoms): 2,168 to 2,797 s each on 4 vCPUs (AMD EPYC).", "r²SCAN relaxation of the glass in the DFT code, 6 runs (97 atoms): 116 to 589 s each on 16 vCPUs (AMD EPYC, Intel Xeon).", "levels of the glass in the DFT code, once with HSE06 and twice with dielectric-dependent PBE0, 6 runs (97 atoms): 223 to 347 s each on 16 vCPUs (AMD EPYC).", "melt and quench of the insulator on the channel with PET-MAD, 10 runs (271 atoms): 733 to 3,732 s each on 16 vCPUs (AMD EPYC, Intel Xeon).", "r²SCAN relaxation of the stack in the DFT code, 10 runs (367 atoms): 246 to 896 s each on 16 vCPUs (Intel Xeon)."]}